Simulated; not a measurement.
{"material": "amorphous Si₀.₇Al₀.₃O₁.₃₅N₀.₃₄ on GaN", "family": "amorphous insulators on GaN and silicon carbide", "design": {"channel": "GaN", "host": "Si", "guest": "Al", "share": 0.3, "nitrogen": 0.2}, "what": "one periodic stack of amorphous Si₀.₇Al₀.₃O₁.₃₅N₀.₃₄ and GaN(0001), with two interfaces", "formula": "Al14Ga120H18N138O69Si33", "method": "Quenched from the melt with the learned potential PET-MAD, and partly relaxed in r²SCAN with the channel's inner planes held. The barriers use this stack's line-up, HSE06 edges for the channel, and dielectric-dependent PBE0 edges for the vibrating glass. The channel is two mirrored halves, whose backs are capped with hydrogen and face each other across a gap.", "check_against_measurements": {"summary": "Barriers for holes were compared with 18 photoemission values from three groups, mostly of simple oxides on GaN. A change of insulator within one group's values was 0.63 eV off, against 1.03 eV for predicting no change, but among the metal oxides alone it was hardly better than predicting no change. Barriers for electrons failed the same check (1.6 eV off, no better than no change), and oxynitrides, the interface's own dipole and the other properties are unchecked.", "properties": {"barrier for holes": {"bar": "missed, with an error in a change of 0.63 eV, where 0.5 was allowed and predicting no change gives 1.03", "least_change_taken_as_resolved": "0.65 eV"}}, "failed": {"barrier for electrons": "an error in a change of 1.63 eV, against a bar of 0.50 and 1.60 for predicting no change"}}, "known_limit": "Against 12 measured cases on GaN and SiC, ten of this method's conduction edges were within about 0.8 eV, as often high as low. MgO's was about 3 eV too low, and that of an oxide of Al and Ti 1.5 eV too high. So a change in the barrier for electrons between insulators was no better than predicting none.", "caveats": ["By our own rule, a cell is partly crystallised if its cations' strongest Bragg peak is over half a perfect crystal's. Glassy ones have 0.15 to 0.4 of it, and some lie between.", "The hybrid's gaps of these glasses can miss those of real films by about 2 eV either way. Silica's is 9.9 eV against a measured 8.9 (Afanas'ev and Stesmans, 2000), and MgO's barriers on GaN are 2.3 eV for holes and 0.1 for electrons, against a measured 1.2 and 2.8 (Supardan and colleagues, 2019)."], "against_photoemission": "This very pair wasn't compared. In the check's SiO₂ on GaN, the barrier for holes is within 0.1 eV of the median of 2 series of measurements (whose values span 1.2 eV). Nitrogen moves the valence edge, and this design may miss by another amount.", "quench_ps": 13.8, "partly_crystallised": false, "strongest_bragg_peak_of_the_cations": 0.225, "barriers_ev": {"electrons": 3.465, "holes": 0.65}, "r2scan_gap_at_one_k_point_ev": 0.394, "largest_force_left_ev_angstrom": 0.082, "structure_from_learned_potential": {"lattice_angstrom": [[9.567, 5.524, 0.0], [-9.567, 5.524, 0.0], [0.0, 0.0, 47.673]], "sites_fractional": [["Ga", 0.9995, 0.498, 0.5862], ["Ga", 0.1741, 0.8349, 0.5811], ["Ga", 0.9867, 0.9918, 0.5905], ["Ga", 0.1679, 0.339, 0.5896], ["Ga", 0.3569, 0.6759, 0.5851], ["Ga", 0.3344, 0.1661, 0.5885], ["Ga", 0.5, 0.4966, 0.5879], ["Ga", 0.689, 0.8362, 0.5914], ["Ga", 0.5142, 0.0064, 0.5912], ["Ga", 0.6677, 0.3378, 0.5858], ["Ga", 0.8389, 0.6724, 0.5878], ["Ga", 0.8401, 0.1713, 0.5863], ["N", 0.1763, 0.6665, 0.5775], ["N", 0.3423, 0.0014, 0.5761], ["N", 0.1616, 0.1628, 0.5782], ["N", 0.3382, 0.5021, 0.5746], ["N", 0.5111, 0.8461, 0.5742], ["N", 0.4966, 0.3317, 0.5732], ["N", 0.6682, 0.6608, 0.5751], ["N", 0.8337, 0.0044, 0.573], ["N", 0.6708, 0.1714, 0.5752], ["N", 0.8391, 0.5063, 0.5736], ["N", 0.0083, 0.8351, 0.5742], ["N", 0.0062, 0.3386, 0.5729], ["Ga", 0.1674, 0.6648, 0.5332], ["Ga", 0.3375, 0.0027, 0.5337], ["Ga", 0.165, 0.1657, 0.5354], ["Ga", 0.3338, 0.4992, 0.5335], ["Ga", 0.5032, 0.8369, 0.534], ["Ga", 0.4996, 0.3338, 0.5332], ["Ga", 0.6662, 0.6662, 0.5342], ["Ga", 0.8325, 0.9997, 0.5334], ["Ga", 0.6671, 0.1665, 0.5341], ["Ga", 0.8335, 0.501, 0.5333], ["Ga", 0.999, 0.8338, 0.5331], ["Ga", 0.0006, 0.3331, 0.5331], ["N", 0.0, 0.5, 0.5206], ["N", 0.1667, 0.8333, 0.5206], ["N", 0.0, 0.0, 0.5206], ["N", 0.1667, 0.3333, 0.5206], ["N", 0.3333, 0.6667, 0.5206], ["N", 0.3333, 0.1667, 0.5206], ["N", 0.5, 0.5, 0.5206], ["N", 0.6667, 0.8333, 0.5206], ["N", 0.5, 0.0, 0.5206], ["N", 0.6667, 0.3333, 0.5206], ["N", 0.8333, 0.6667, 0.5206], ["N", 0.8333, 0.1667, 0.5206], ["Ga", 0.0, 0.5, 0.4796], ["Ga", 0.1667, 0.8333, 0.4796], ["Ga", 0.0, 0.0, 0.4796], ["Ga", 0.1667, 0.3333, 0.4796], ["Ga", 0.3333, 0.6667, 0.4796], ["Ga", 0.3333, 0.1667, 0.4796], ["Ga", 0.5, 0.5, 0.4796], ["Ga", 0.6667, 0.8333, 0.4796], ["Ga", 0.5, 0.0, 0.4796], ["Ga", 0.6667, 0.3333, 0.4796], ["Ga", 0.8333, 0.6667, 0.4796], ["Ga", 0.8333, 0.1667, 0.4796], ["N", 0.1667, 0.6667, 0.4662], ["N", 0.3333, 1.0, 0.4662], ["N", 0.1667, 0.1667, 0.4662], ["N", 0.3333, 0.5, 0.4662], ["N", 0.5, 0.8333, 0.4662], ["N", 0.5, 0.3333, 0.4662], ["N", 0.6667, 0.6667, 0.4662], ["N", 0.8333, 1.0, 0.4662], ["N", 0.6667, 0.1667, 0.4662], ["N", 0.8333, 0.5, 0.4662], ["N", 0.0, 0.8333, 0.4662], ["N", 1.0, 0.3333, 0.4662], ["Ga", 0.1667, 0.6667, 0.4251], ["Ga", 0.3333, 1.0, 0.4251], ["Ga", 0.1667, 0.1667, 0.4251], ["Ga", 0.3333, 0.5, 0.4251], ["Ga", 0.5, 0.8333, 0.4251], ["Ga", 0.5, 0.3333, 0.4251], ["Ga", 0.6667, 0.6667, 0.4251], ["Ga", 0.8333, 1.0, 0.4251], ["Ga", 0.6667, 0.1667, 0.4251], ["Ga", 0.8333, 0.5, 0.4251], ["Ga", 0.0, 0.8333, 0.4251], ["Ga", 1.0, 0.3333, 0.4251], ["N", 0.0, 0.5, 0.4117], ["N", 0.1667, 0.8333, 0.4117], ["N", 0.0, 0.0, 0.4117], ["N", 0.1667, 0.3333, 0.4117], ["N", 0.3333, 0.6667, 0.4117], ["N", 0.3333, 0.1667, 0.4117], ["N", 0.5, 0.5, 0.4117], ["N", 0.6667, 0.8333, 0.4117], ["N", 0.5, 0.0, 0.4117], ["N", 0.6667, 0.3333, 0.4117], ["N", 0.8333, 0.6667, 0.4117], ["N", 0.8333, 0.1667, 0.4117], ["Ga", 0.0, 0.5, 0.3706], ["Ga", 0.1667, 0.8333, 0.3706], ["Ga", 0.0, 0.0, 0.3706], ["Ga", 0.1667, 0.3333, 0.3706], ["Ga", 0.3333, 0.6667, 0.3706], ["Ga", 0.3333, 0.1667, 0.3706], ["Ga", 0.5, 0.5, 0.3706], ["Ga", 0.6667, 0.8333, 0.3706], ["Ga", 0.5, 0.0, 0.3706], ["Ga", 0.6667, 0.3333, 0.3706], ["Ga", 0.8333, 0.6667, 0.3706], ["Ga", 0.8333, 0.1667, 0.3706], ["N", 0.1667, 0.6667, 0.3572], ["N", 0.3333, 1.0, 0.3572], ["N", 0.1667, 0.1667, 0.3572], ["N", 0.3333, 0.5, 0.3572], ["N", 0.5, 0.8333, 0.3572], ["N", 0.5, 0.3333, 0.3572], ["N", 0.6667, 0.6667, 0.3572], ["N", 0.8333, 1.0, 0.3572], ["N", 0.6667, 0.1667, 0.3572], ["N", 0.8333, 0.5, 0.3572], ["N", 0.0, 0.8333, 0.3572], ["N", 1.0, 0.3333, 0.3572], ["H", 0.3333, 1.0, 0.3358], ["H", 0.1667, 0.1667, 0.3358], ["H", 0.3333, 0.5, 0.3358], ["H", 0.5, 0.8333, 0.3358], ["H", 0.6667, 0.6667, 0.3358], ["H", 0.6667, 0.1667, 0.3358], ["H", 0.8333, 0.5, 0.3358], ["H", 0.0, 0.8333, 0.3358], ["H", 1.0, 0.3333, 0.3358], ["Ga", 0.0034, 0.4954, 0.9989], ["Ga", 0.1695, 0.8363, 0.0002], ["Ga", 0.0009, 0.9957, 0.999], ["Ga", 0.1663, 0.324, 0.999], ["Ga", 0.3331, 0.662, 0.0065], ["Ga", 0.3368, 0.1601, 0.9983], ["Ga", 0.4977, 0.4927, 0.9994], ["Ga", 0.6708, 0.8303, 0.0069], ["Ga", 0.5058, 0.0009, 0.9994], ["Ga", 0.668, 0.3334, 0.9931], ["Ga", 0.8348, 0.6633, 0.0001], ["Ga", 0.8347, 0.1626, 0.002], ["N", 0.1678, 0.6663, 0.013], ["N", 0.3399, 0.9974, 0.0137], ["N", 0.1679, 0.1581, 0.0137], ["N", 0.3332, 0.4959, 0.0139], ["N", 0.5015, 0.8299, 0.0138], ["N", 0.5044, 0.3284, 0.0126], ["N", 0.6641, 0.6605, 0.0141], ["N", 0.8359, 0.9952, 0.0154], ["N", 0.6691, 0.1715, 0.0122], ["N", 0.8351, 0.4939, 0.0115], ["N", 0.9992, 0.8286, 0.0135], ["N", 0.0036, 0.3301, 0.0133], ["Ga", 0.1647, 0.6668, 0.0549], ["Ga", 0.3343, 0.0009, 0.0542], ["Ga", 0.1672, 0.1651, 0.054], ["Ga", 0.3334, 0.4974, 0.0551], ["Ga", 0.5003, 0.8347, 0.0558], ["Ga", 0.5012, 0.3313, 0.0534], ["Ga", 0.6662, 0.6639, 0.0552], ["Ga", 0.8358, 0.0009, 0.0558], ["Ga", 0.6668, 0.1694, 0.0535], ["Ga", 0.8323, 0.4973, 0.0531], ["Ga", 0.9995, 0.8331, 0.0542], ["Ga", 0.0013, 0.3334, 0.0542], ["N", 0.0, 0.5, 0.0679], ["N", 0.1667, 0.8333, 0.0679], ["N", 0.0, 0.0, 0.0679], ["N", 0.1667, 0.3333, 0.0679], ["N", 0.3333, 0.6667, 0.0679], ["N", 0.3333, 0.1667, 0.0679], ["N", 0.5, 0.5, 0.0679], ["N", 0.6667, 0.8333, 0.0679], ["N", 0.5, 0.0, 0.0679], ["N", 0.6667, 0.3333, 0.0679], ["N", 0.8333, 0.6667, 0.0679], ["N", 0.8333, 0.1667, 0.0679], ["Ga", 0.0, 0.5, 0.109], ["Ga", 0.1667, 0.8333, 0.109], ["Ga", 0.0, 0.0, 0.109], ["Ga", 0.1667, 0.3333, 0.109], ["Ga", 0.3333, 0.6667, 0.109], ["Ga", 0.3333, 0.1667, 0.109], ["Ga", 0.5, 0.5, 0.109], ["Ga", 0.6667, 0.8333, 0.109], ["Ga", 0.5, 0.0, 0.109], ["Ga", 0.6667, 0.3333, 0.109], ["Ga", 0.8333, 0.6667, 0.109], ["Ga", 0.8333, 0.1667, 0.109], ["N", 0.1667, 0.6667, 0.1224], ["N", 0.3333, 1.0, 0.1224], ["N", 0.1667, 0.1667, 0.1224], ["N", 0.3333, 0.5, 0.1224], ["N", 0.5, 0.8333, 0.1224], ["N", 0.5, 0.3333, 0.1224], ["N", 0.6667, 0.6667, 0.1224], ["N", 0.8333, 1.0, 0.1224], ["N", 0.6667, 0.1667, 0.1224], ["N", 0.8333, 0.5, 0.1224], ["N", 0.0, 0.8333, 0.1224], ["N", 1.0, 0.3333, 0.1224], ["Ga", 0.1667, 0.6667, 0.1634], ["Ga", 0.3333, 1.0, 0.1634], ["Ga", 0.1667, 0.1667, 0.1634], ["Ga", 0.3333, 0.5, 0.1634], ["Ga", 0.5, 0.8333, 0.1634], ["Ga", 0.5, 0.3333, 0.1634], ["Ga", 0.6667, 0.6667, 0.1634], ["Ga", 0.8333, 1.0, 0.1634], ["Ga", 0.6667, 0.1667, 0.1634], ["Ga", 0.8333, 0.5, 0.1634], ["Ga", 0.0, 0.8333, 0.1634], ["Ga", 1.0, 0.3333, 0.1634], ["N", 0.0, 0.5, 0.1769], ["N", 0.1667, 0.8333, 0.1769], ["N", 0.0, 0.0, 0.1769], ["N", 0.1667, 0.3333, 0.1769], ["N", 0.3333, 0.6667, 0.1769], ["N", 0.3333, 0.1667, 0.1769], ["N", 0.5, 0.5, 0.1769], ["N", 0.6667, 0.8333, 0.1769], ["N", 0.5, 0.0, 0.1769], ["N", 0.6667, 0.3333, 0.1769], ["N", 0.8333, 0.6667, 0.1769], ["N", 0.8333, 0.1667, 0.1769], ["Ga", 0.0, 0.5, 0.2179], ["Ga", 0.1667, 0.8333, 0.2179], ["Ga", 0.0, 0.0, 0.2179], ["Ga", 0.1667, 0.3333, 0.2179], ["Ga", 0.3333, 0.6667, 0.2179], ["Ga", 0.3333, 0.1667, 0.2179], ["Ga", 0.5, 0.5, 0.2179], ["Ga", 0.6667, 0.8333, 0.2179], ["Ga", 0.5, 0.0, 0.2179], ["Ga", 0.6667, 0.3333, 0.2179], ["Ga", 0.8333, 0.6667, 0.2179], ["Ga", 0.8333, 0.1667, 0.2179], ["N", 0.1667, 0.6667, 0.2313], ["N", 0.3333, 1.0, 0.2313], ["N", 0.1667, 0.1667, 0.2313], ["N", 0.3333, 0.5, 0.2313], ["N", 0.5, 0.8333, 0.2313], ["N", 0.5, 0.3333, 0.2313], ["N", 0.6667, 0.6667, 0.2313], ["N", 0.8333, 1.0, 0.2313], ["N", 0.6667, 0.1667, 0.2313], ["N", 0.8333, 0.5, 0.2313], ["N", 0.0, 0.8333, 0.2313], ["N", 1.0, 0.3333, 0.2313], ["H", 0.3333, 1.0, 0.2527], ["H", 0.1667, 0.1667, 0.2527], ["H", 0.3333, 0.5, 0.2527], ["H", 0.5, 0.8333, 0.2527], ["H", 0.6667, 0.6667, 0.2527], ["H", 0.6667, 0.1667, 0.2527], ["H", 0.8333, 0.5, 0.2527], ["H", 0.0, 0.8333, 0.2527], ["H", 1.0, 0.3333, 0.2527], ["O", 0.602, 0.1744, 0.841], ["O", 0.0701, 0.2599, 0.717], ["O", 0.2917, 0.7741, 0.7273], ["O", 0.1052, 0.081, 0.6875], ["O", 0.4929, 0.3622, 0.8696], ["O", 0.5566, 0.5756, 0.7084], ["Si", 0.3103, 0.4405, 0.6486], ["N", 0.7191, 0.1423, 0.9201], ["N", 0.3432, 0.1605, 0.9579], ["O", 0.6917, 0.7092, 0.6615], ["Al", 0.8704, 0.3889, 0.8758], ["O", 0.1351, 0.8145, 0.7666], ["O", 0.3472, 0.7867, 0.8791], ["N", 0.6611, 0.3708, 0.6238], ["Si", 0.0543, 0.5232, 0.9289], ["Si", 0.8216, 0.8906, 0.7473], ["Si", 0.969, 0.5944, 0.8421], ["O", 0.7743, 0.4397, 0.7633], ["Si", 0.2542, 0.0007, 0.9416], ["O", 0.5517, 0.0057, 0.6302], ["O", 0.898, 0.4375, 0.9144], ["O", 0.7902, 0.6421, 0.9635], ["Al", 0.1385, 0.44, 0.8713], ["O", 0.9667, 0.8237, 0.6688], ["N", 0.6763, 0.3669, 0.9496], ["Al", 0.6152, 0.3386, 0.8514], ["O", 0.5888, 0.4112, 0.8187], ["Si", 0.2995, 0.796, 0.9118], ["O", 0.654, 0.6114, 0.9196], ["O", 0.811, 0.4688, 0.6729], ["O", 0.1514, 0.5753, 0.7629], ["O", 0.3022, 0.3208, 0.9149], ["Al", 0.8502, 0.1422, 0.8969], ["O", 0.5245, 0.3259, 0.671], ["O", 0.8567, 0.6384, 0.629], ["O", 0.0341, 0.0068, 0.8562], ["O", 0.054, 0.5458, 0.8645], ["Si", 0.2425, 0.6105, 0.7358], ["O", 0.3241, 0.3362, 0.8009], ["O", 0.3392, 0.9522, 0.92], ["O", 0.8207, 0.1158, 0.9658], ["Si", 0.6821, 0.0256, 0.9471], ["Si", 0.1994, 0.3292, 0.8208], ["O", 0.3673, 0.0224, 0.7473], ["O", 0.6471, 0.1482, 0.68], ["Si", 0.7222, 0.3003, 0.9218], ["O", 0.7809, 0.8183, 0.8391], ["O", 0.8712, 0.8886, 0.7111], ["Al", 0.9048, 0.1511, 0.7898], ["O", 0.3922, 0.7233, 0.9232], ["Al", 0.3566, 0.3775, 0.8789], ["O", 0.8161, 0.0227, 0.8695], ["N", 0.963, 0.3241, 0.6719], ["O", 0.9657, 0.9693, 0.9618], ["O", 0.3804, 0.1696, 0.6253], ["Si", 0.4293, 0.7045, 0.8901], ["Si", 0.6119, 0.0565, 0.8236], ["O", 0.0107, 0.8757, 0.8095], ["O", 0.9464, 0.4554, 0.6252], ["O", 0.1821, 0.8717, 0.9633], ["N", 0.1681, 0.3952, 0.6272], ["Si", 0.532, 0.6127, 0.7421], ["Si", 0.9483, 0.8599, 0.8409], ["Si", 0.8155, 0.4742, 0.64], ["Al", 0.0731, 0.4928, 0.793], ["Al", 0.0065, 0.1508, 0.8542], ["Al", 0.4604, 0.3808, 0.6991], ["O", 0.7623, 0.1057, 0.8101], ["O", 0.8878, 0.1887, 0.623], ["Al", 0.1349, 0.2998, 0.928], ["O", 0.5454, 0.7368, 0.6174], ["N", 0.5553, 0.5027, 0.7642], ["N", 0.953, 0.2805, 0.8715], ["O", 0.3763, 0.5913, 0.7421], ["O", 0.5836, 0.9097, 0.8396], ["Al", 0.8171, 0.3124, 0.7556], ["O", 0.871, 0.0386, 0.7612], ["O", 0.0152, 0.5903, 0.8109], ["N", 0.1975, 0.3085, 0.8563], ["N", 0.4946, 0.4622, 0.9606], ["N", 0.8548, 0.8694, 0.6176], ["Al", 0.6772, 0.7758, 0.7002], ["Si", 0.6096, 0.0174, 0.6613], ["Si", 0.624, 0.4011, 0.752], ["O", 0.0432, 0.4984, 0.9616], ["O", 0.1275, 0.4412, 0.9128], ["O", 0.1384, 0.005, 0.9206], ["Si", 0.9972, 0.3317, 0.6394], ["O", 0.5372, 0.9847, 0.9627], ["Si", 0.699, 0.7756, 0.9148], ["O", 0.9464, 0.3213, 0.778], ["O", 0.8675, 0.8621, 0.9102], ["N", 0.2021, 0.3158, 0.962], ["O", 0.9681, 0.7327, 0.8529], ["Si", 0.1917, 0.2386, 0.7018], ["O", 0.9913, 0.1336, 0.9168], ["O", 0.3988, 0.6079, 0.6575], ["O", 0.1305, 0.8874, 0.7146], ["O", 0.8125, 0.4598, 0.8487], ["O", 0.6181, 0.3658, 0.7185], ["N", 0.6083, 0.8733, 0.673], ["Si", 0.5534, 0.7338, 0.6509], ["Si", 0.0172, 0.3625, 0.7038], ["Si", 0.4998, 0.3157, 0.6383], ["N", 0.3216, 0.2583, 0.7232], ["Si", 0.4868, 0.3849, 0.794], ["O", 0.152, 0.0553, 0.7687], ["Si", 0.2273, 0.8662, 0.7386], ["O", 0.6897, 0.3164, 0.8891], ["N", 0.6527, 0.7858, 0.7389], ["Si", 0.0258, 0.9219, 0.6967], ["Si", 0.8486, 0.7728, 0.6448], ["O", 0.1817, 0.4625, 0.8149], ["N", 0.6046, 0.773, 0.885], ["O", 0.4955, 0.0156, 0.7972], ["O", 0.6553, 0.1555, 0.7537], ["Al", 0.3101, 0.1607, 0.7528], ["Si", 0.6578, 0.5193, 0.9471], ["O", 0.9049, 0.8196, 0.7604], ["Si", 0.6921, 0.8762, 0.8566], ["N", 0.2954, 0.3552, 0.6774], ["Al", 0.7271, 0.3214, 0.6948], ["O", 0.4409, 0.4312, 0.6274], ["O", 0.0422, 0.1866, 0.8142], ["Si", 0.9891, 0.9858, 0.929], ["O", 0.8676, 0.3377, 0.7197], ["N", 0.4875, 0.2529, 0.7714], ["O", 0.6771, 0.8769, 0.9377], ["O", 0.1362, 0.6831, 0.9185], ["Si", 0.0522, 0.8935, 0.7776], ["O", 0.1472, 0.5202, 0.7096], ["Si", 0.3472, 0.3153, 0.9495], ["Si", 0.511, 0.1053, 0.7696], ["O", 0.3421, 0.5436, 0.8782]]}, "structure_after_r2scan": {"lattice_angstrom": [[9.567, 5.524, 0.0], [-9.567, 5.524, 0.0], [0.0, 0.0, 47.673]], "sites_fractional": [["Ga", 0.9975, 0.4986, 0.5873], ["Ga", 0.1738, 0.8356, 0.5818], ["Ga", 0.9844, 0.991, 0.5909], ["Ga", 0.166, 0.34, 0.5899], ["Ga", 0.3575, 0.6764, 0.5862], ["Ga", 0.3333, 0.1665, 0.5892], ["Ga", 0.4979, 0.496, 0.5887], ["Ga", 0.6849, 0.8352, 0.5915], ["Ga", 0.5132, 0.0065, 0.5913], ["Ga", 0.6664, 0.3389, 0.587], ["Ga", 0.8378, 0.6757, 0.5892], ["Ga", 0.8392, 0.1719, 0.5871], ["N", 0.1756, 0.6667, 0.5778], ["N", 0.3418, 0.0025, 0.5763], ["N", 0.1608, 0.1636, 0.5784], ["N", 0.3374, 0.5023, 0.5748], ["N", 0.5102, 0.8464, 0.574], ["N", 0.4956, 0.332, 0.5737], ["N", 0.6661, 0.6606, 0.5754], ["N", 0.8326, 0.0051, 0.5734], ["N", 0.6703, 0.1728, 0.5756], ["N", 0.8376, 0.5082, 0.5744], ["N", 0.0078, 0.8355, 0.5745], ["N", 0.0043, 0.3399, 0.5733], ["Ga", 0.1675, 0.6646, 0.5337], ["Ga", 0.3376, 0.0028, 0.5341], ["Ga", 0.1647, 0.1657, 0.5357], ["Ga", 0.3339, 0.4993, 0.5339], ["Ga", 0.503, 0.8368, 0.5341], ["Ga", 0.4996, 0.3339, 0.5337], ["Ga", 0.666, 0.6659, 0.5346], ["Ga", 0.8323, 0.0, 0.5338], ["Ga", 0.6671, 0.1669, 0.5345], ["Ga", 0.8333, 0.5013, 0.534], ["Ga", 0.9988, 0.8336, 0.5334], ["Ga", 0.0004, 0.3333, 0.5335], ["N", 0.0, 0.5, 0.5206], ["N", 0.1667, 0.8333, 0.5206], ["N", 0.0, 0.0, 0.5206], ["N", 0.1667, 0.3333, 0.5206], ["N", 0.3333, 0.6667, 0.5206], ["N", 0.3333, 0.1667, 0.5206], ["N", 0.5, 0.5, 0.5206], ["N", 0.6667, 0.8333, 0.5206], ["N", 0.5, 0.0, 0.5206], ["N", 0.6667, 0.3333, 0.5206], ["N", 0.8333, 0.6667, 0.5206], ["N", 0.8333, 0.1667, 0.5206], ["Ga", 0.0, 0.5, 0.4796], ["Ga", 0.1667, 0.8333, 0.4796], ["Ga", 0.0, 0.0, 0.4796], ["Ga", 0.1667, 0.3333, 0.4796], ["Ga", 0.3333, 0.6667, 0.4796], ["Ga", 0.3333, 0.1667, 0.4796], ["Ga", 0.5, 0.5, 0.4796], ["Ga", 0.6667, 0.8333, 0.4796], ["Ga", 0.5, 0.0, 0.4796], ["Ga", 0.6667, 0.3333, 0.4796], ["Ga", 0.8333, 0.6667, 0.4796], ["Ga", 0.8333, 0.1667, 0.4796], ["N", 0.1667, 0.6667, 0.4662], ["N", 0.3333, 1.0, 0.4662], ["N", 0.1667, 0.1667, 0.4662], ["N", 0.3333, 0.5, 0.4662], ["N", 0.5, 0.8333, 0.4662], ["N", 0.5, 0.3333, 0.4662], ["N", 0.6667, 0.6667, 0.4662], ["N", 0.8333, 1.0, 0.4662], ["N", 0.6667, 0.1667, 0.4662], ["N", 0.8333, 0.5, 0.4662], ["N", 0.0, 0.8333, 0.4662], ["N", 1.0, 0.3333, 0.4662], ["Ga", 0.1667, 0.6667, 0.4251], ["Ga", 0.3333, 1.0, 0.4251], ["Ga", 0.1667, 0.1667, 0.4251], ["Ga", 0.3333, 0.5, 0.4251], ["Ga", 0.5, 0.8333, 0.4251], ["Ga", 0.5, 0.3333, 0.4251], ["Ga", 0.6667, 0.6667, 0.4251], ["Ga", 0.8333, 1.0, 0.4251], ["Ga", 0.6667, 0.1667, 0.4251], ["Ga", 0.8333, 0.5, 0.4251], ["Ga", 0.0, 0.8333, 0.4251], ["Ga", 1.0, 0.3333, 0.4251], ["N", 0.0, 0.5, 0.4117], ["N", 0.1667, 0.8333, 0.4117], ["N", 0.0, 0.0, 0.4117], ["N", 0.1667, 0.3333, 0.4117], ["N", 0.3333, 0.6667, 0.4117], ["N", 0.3333, 0.1667, 0.4117], ["N", 0.5, 0.5, 0.4117], ["N", 0.6667, 0.8333, 0.4117], ["N", 0.5, 0.0, 0.4117], ["N", 0.6667, 0.3333, 0.4117], ["N", 0.8333, 0.6667, 0.4117], ["N", 0.8333, 0.1667, 0.4117], ["Ga", 0.0, 0.5, 0.3706], ["Ga", 0.1667, 0.8333, 0.3706], ["Ga", 0.0, 0.0, 0.3706], ["Ga", 0.1667, 0.3333, 0.3706], ["Ga", 0.3333, 0.6667, 0.3706], ["Ga", 0.3333, 0.1667, 0.3706], ["Ga", 0.5, 0.5, 0.3706], ["Ga", 0.6667, 0.8333, 0.3706], ["Ga", 0.5, 0.0, 0.3706], ["Ga", 0.6667, 0.3333, 0.3706], ["Ga", 0.8333, 0.6667, 0.3706], ["Ga", 0.8333, 0.1667, 0.3706], ["N", 0.1667, 0.6667, 0.3572], ["N", 0.3333, 1.0, 0.3572], ["N", 0.1667, 0.1667, 0.3572], ["N", 0.3333, 0.5, 0.3572], ["N", 0.5, 0.8333, 0.3572], ["N", 0.5, 0.3333, 0.3572], ["N", 0.6667, 0.6667, 0.3572], ["N", 0.8333, 1.0, 0.3572], ["N", 0.6667, 0.1667, 0.3572], ["N", 0.8333, 0.5, 0.3572], ["N", 0.0, 0.8333, 0.3572], ["N", 1.0, 0.3333, 0.3572], ["H", 0.3333, 1.0, 0.3358], ["H", 0.1667, 0.1667, 0.3358], ["H", 0.3333, 0.5, 0.3358], ["H", 0.5, 0.8333, 0.3358], ["H", 0.6667, 0.6667, 0.3358], ["H", 0.6667, 0.1667, 0.3358], ["H", 0.8333, 0.5, 0.3358], ["H", 0.0, 0.8333, 0.3358], ["H", 1.0, 0.3333, 0.3358], ["Ga", 0.9984, 0.4973, 0.9991], ["Ga", 0.1654, 0.8382, 0.0001], ["Ga", 0.9969, 0.9968, 0.999], ["Ga", 0.1606, 0.325, 0.9993], ["Ga", 0.3307, 0.6637, 0.006], ["Ga", 0.3327, 0.1622, 0.9978], ["Ga", 0.4924, 0.494, 0.9997], ["Ga", 0.6697, 0.8334, 0.0055], ["Ga", 0.5005, 0.0026, 1.0], ["Ga", 0.6628, 0.3356, 0.9933], ["Ga", 0.8294, 0.664, 0.0], ["Ga", 0.8287, 0.1626, 0.0022], ["N", 0.1651, 0.6683, 0.0129], ["N", 0.3351, 0.9996, 0.0138], ["N", 0.1645, 0.1594, 0.0136], ["N", 0.3284, 0.4967, 0.0141], ["N", 0.4998, 0.8321, 0.0136], ["N", 0.4999, 0.3299, 0.0127], ["N", 0.6596, 0.6624, 0.0142], ["N", 0.8339, 0.9974, 0.0157], ["N", 0.6643, 0.173, 0.0127], ["N", 0.8307, 0.4958, 0.0118], ["N", 0.9947, 0.8292, 0.0135], ["N", 0.9978, 0.3311, 0.0133], ["Ga", 0.1645, 0.6671, 0.0546], ["Ga", 0.3337, 0.0013, 0.0541], ["Ga", 0.1668, 0.165, 0.0538], ["Ga", 0.333, 0.4977, 0.055], ["Ga", 0.5005, 0.8347, 0.0555], ["Ga", 0.5007, 0.3313, 0.0532], ["Ga", 0.6657, 0.6647, 0.0549], ["Ga", 0.8354, 0.0008, 0.0557], ["Ga", 0.6661, 0.1696, 0.0535], ["Ga", 0.8314, 0.4977, 0.0531], ["Ga", 0.9988, 0.8332, 0.054], ["Ga", 0.0005, 0.3334, 0.0541], ["N", 0.0, 0.5, 0.0679], ["N", 0.1667, 0.8333, 0.0679], ["N", 0.0, 0.0, 0.0679], ["N", 0.1667, 0.3333, 0.0679], ["N", 0.3333, 0.6667, 0.0679], ["N", 0.3333, 0.1667, 0.0679], ["N", 0.5, 0.5, 0.0679], ["N", 0.6667, 0.8333, 0.0679], ["N", 0.5, 0.0, 0.0679], ["N", 0.6667, 0.3333, 0.0679], ["N", 0.8333, 0.6667, 0.0679], ["N", 0.8333, 0.1667, 0.0679], ["Ga", 0.0, 0.5, 0.109], ["Ga", 0.1667, 0.8333, 0.109], ["Ga", 0.0, 0.0, 0.109], ["Ga", 0.1667, 0.3333, 0.109], ["Ga", 0.3333, 0.6667, 0.109], ["Ga", 0.3333, 0.1667, 0.109], ["Ga", 0.5, 0.5, 0.109], ["Ga", 0.6667, 0.8333, 0.109], ["Ga", 0.5, 0.0, 0.109], ["Ga", 0.6667, 0.3333, 0.109], ["Ga", 0.8333, 0.6667, 0.109], ["Ga", 0.8333, 0.1667, 0.109], ["N", 0.1667, 0.6667, 0.1224], ["N", 0.3333, 1.0, 0.1224], ["N", 0.1667, 0.1667, 0.1224], ["N", 0.3333, 0.5, 0.1224], ["N", 0.5, 0.8333, 0.1224], ["N", 0.5, 0.3333, 0.1224], ["N", 0.6667, 0.6667, 0.1224], ["N", 0.8333, 1.0, 0.1224], ["N", 0.6667, 0.1667, 0.1224], ["N", 0.8333, 0.5, 0.1224], ["N", 0.0, 0.8333, 0.1224], ["N", 1.0, 0.3333, 0.1224], ["Ga", 0.1667, 0.6667, 0.1634], ["Ga", 0.3333, 1.0, 0.1634], ["Ga", 0.1667, 0.1667, 0.1634], ["Ga", 0.3333, 0.5, 0.1634], ["Ga", 0.5, 0.8333, 0.1634], ["Ga", 0.5, 0.3333, 0.1634], ["Ga", 0.6667, 0.6667, 0.1634], ["Ga", 0.8333, 1.0, 0.1634], ["Ga", 0.6667, 0.1667, 0.1634], ["Ga", 0.8333, 0.5, 0.1634], ["Ga", 0.0, 0.8333, 0.1634], ["Ga", 1.0, 0.3333, 0.1634], ["N", 0.0, 0.5, 0.1769], ["N", 0.1667, 0.8333, 0.1769], ["N", 0.0, 0.0, 0.1769], ["N", 0.1667, 0.3333, 0.1769], ["N", 0.3333, 0.6667, 0.1769], ["N", 0.3333, 0.1667, 0.1769], ["N", 0.5, 0.5, 0.1769], ["N", 0.6667, 0.8333, 0.1769], ["N", 0.5, 0.0, 0.1769], ["N", 0.6667, 0.3333, 0.1769], ["N", 0.8333, 0.6667, 0.1769], ["N", 0.8333, 0.1667, 0.1769], ["Ga", 0.0, 0.5, 0.2179], ["Ga", 0.1667, 0.8333, 0.2179], ["Ga", 0.0, 0.0, 0.2179], ["Ga", 0.1667, 0.3333, 0.2179], ["Ga", 0.3333, 0.6667, 0.2179], ["Ga", 0.3333, 0.1667, 0.2179], ["Ga", 0.5, 0.5, 0.2179], ["Ga", 0.6667, 0.8333, 0.2179], ["Ga", 0.5, 0.0, 0.2179], ["Ga", 0.6667, 0.3333, 0.2179], ["Ga", 0.8333, 0.6667, 0.2179], ["Ga", 0.8333, 0.1667, 0.2179], ["N", 0.1667, 0.6667, 0.2313], ["N", 0.3333, 1.0, 0.2313], ["N", 0.1667, 0.1667, 0.2313], ["N", 0.3333, 0.5, 0.2313], ["N", 0.5, 0.8333, 0.2313], ["N", 0.5, 0.3333, 0.2313], ["N", 0.6667, 0.6667, 0.2313], ["N", 0.8333, 1.0, 0.2313], ["N", 0.6667, 0.1667, 0.2313], ["N", 0.8333, 0.5, 0.2313], ["N", 0.0, 0.8333, 0.2313], ["N", 1.0, 0.3333, 0.2313], ["H", 0.3333, 1.0, 0.2527], ["H", 0.1667, 0.1667, 0.2527], ["H", 0.3333, 0.5, 0.2527], ["H", 0.5, 0.8333, 0.2527], ["H", 0.6667, 0.6667, 0.2527], ["H", 0.6667, 0.1667, 0.2527], ["H", 0.8333, 0.5, 0.2527], ["H", 0.0, 0.8333, 0.2527], ["H", 1.0, 0.3333, 0.2527], ["O", 0.5745, 0.1757, 0.8415], ["O", 0.0596, 0.2714, 0.7191], ["O", 0.2677, 0.7754, 0.73], ["O", 0.0822, 0.0862, 0.689], ["O", 0.4757, 0.3678, 0.8718], ["O", 0.5444, 0.5774, 0.7088], ["Si", 0.3036, 0.4408, 0.6492], ["N", 0.7028, 0.144, 0.921], ["N", 0.3297, 0.1636, 0.9575], ["O", 0.6817, 0.708, 0.6614], ["Al", 0.8508, 0.3907, 0.8759], ["O", 0.1086, 0.8151, 0.7681], ["O", 0.3226, 0.7852, 0.8781], ["N", 0.656, 0.3692, 0.6252], ["Si", 0.0363, 0.525, 0.9287], ["Si", 0.7973, 0.8942, 0.7485], ["Si", 0.9402, 0.5954, 0.8426], ["O", 0.7524, 0.4409, 0.7643], ["Si", 0.2384, 0.0036, 0.9412], ["O", 0.5428, 0.0028, 0.6303], ["O", 0.8787, 0.4368, 0.9147], ["O", 0.776, 0.6423, 0.9639], ["Al", 0.1167, 0.4425, 0.866], ["O", 0.9551, 0.8289, 0.6701], ["N", 0.6626, 0.3686, 0.9504], ["Al", 0.5914, 0.3398, 0.8526], ["O", 0.5579, 0.4143, 0.8203], ["Si", 0.2753, 0.7956, 0.9107], ["O", 0.6381, 0.6139, 0.9201], ["O", 0.8009, 0.4652, 0.6744], ["O", 0.1628, 0.5851, 0.7695], ["O", 0.2851, 0.3249, 0.9151], ["Al", 0.834, 0.1474, 0.8975], ["O", 0.5173, 0.3242, 0.6726], ["O", 0.8527, 0.6376, 0.6308], ["O", 0.0078, 0.0045, 0.8582], ["O", 0.0271, 0.5485, 0.8647], ["Si", 0.2217, 0.6132, 0.7389], ["O", 0.2978, 0.3494, 0.8005], ["O", 0.3194, 0.9529, 0.9191], ["O", 0.7966, 0.1044, 0.9669], ["Si", 0.6607, 0.0237, 0.9472], ["Si", 0.1727, 0.3248, 0.8221], ["O", 0.3433, 0.0247, 0.7491], ["O", 0.63, 0.1455, 0.6801], ["Si", 0.7059, 0.3018, 0.9223], ["O", 0.757, 0.8228, 0.8389], ["O", 0.8509, 0.8892, 0.7122], ["Al", 0.8809, 0.1557, 0.7903], ["O", 0.3666, 0.7218, 0.9224], ["Al", 0.3347, 0.3782, 0.8791], ["O", 0.7927, 0.0246, 0.8705], ["N", 0.9654, 0.33, 0.6728], ["O", 0.9475, 0.9664, 0.9624], ["O", 0.3747, 0.1706, 0.6264], ["Si", 0.4043, 0.7027, 0.8893], ["Si", 0.5875, 0.0593, 0.8243], ["O", 0.9931, 0.8823, 0.8111], ["O", 0.9417, 0.4564, 0.6262], ["O", 0.1701, 0.8774, 0.9636], ["N", 0.1634, 0.3961, 0.6272], ["Si", 0.5108, 0.6139, 0.7421], ["Si", 0.9229, 0.8612, 0.8418], ["Si", 0.8106, 0.473, 0.6415], ["Al", 0.0498, 0.4957, 0.7956], ["Al", 0.9831, 0.1487, 0.8552], ["Al", 0.4455, 0.3802, 0.7003], ["O", 0.7384, 0.1133, 0.8104], ["O", 0.8835, 0.1898, 0.6239], ["Al", 0.1193, 0.3055, 0.9279], ["O", 0.5378, 0.7369, 0.6176], ["N", 0.5315, 0.5044, 0.7649], ["N", 0.9349, 0.2829, 0.8715], ["O", 0.355, 0.5898, 0.7387], ["O", 0.562, 0.9138, 0.8402], ["Al", 0.7932, 0.3128, 0.7559], ["O", 0.8459, 0.044, 0.7615], ["O", 0.9877, 0.5939, 0.8113], ["N", 0.1764, 0.2998, 0.8568], ["N", 0.48, 0.4641, 0.9609], ["N", 0.8494, 0.8637, 0.6173], ["Al", 0.6599, 0.7747, 0.7014], ["Si", 0.5963, 0.0147, 0.6619], ["Si", 0.601, 0.4021, 0.7537], ["O", 0.0252, 0.5037, 0.9616], ["O", 0.1101, 0.4452, 0.9135], ["O", 0.1195, 0.0071, 0.9211], ["Si", 0.9934, 0.3327, 0.6404], ["O", 0.5166, 0.9867, 0.9627], ["Si", 0.6773, 0.7758, 0.915], ["O", 0.927, 0.3286, 0.7783], ["O", 0.8459, 0.8657, 0.9109], ["N", 0.1866, 0.3172, 0.962], ["O", 0.9352, 0.7303, 0.854], ["Si", 0.1756, 0.2445, 0.7029], ["O", 0.9731, 0.1367, 0.9179], ["O", 0.3902, 0.6079, 0.6578], ["O", 0.1107, 0.8935, 0.7163], ["O", 0.7862, 0.4575, 0.8488], ["O", 0.595, 0.3652, 0.7201], ["N", 0.596, 0.871, 0.6736], ["Si", 0.545, 0.7331, 0.6512], ["Si", 0.9948, 0.3639, 0.7058], ["Si", 0.4945, 0.3158, 0.6396], ["N", 0.304, 0.2607, 0.7242], ["Si", 0.4608, 0.3903, 0.7949], ["O", 0.1286, 0.0587, 0.7697], ["Si", 0.204, 0.8691, 0.7405], ["O", 0.67, 0.3166, 0.8897], ["N", 0.6299, 0.7874, 0.7397], ["Si", 0.0066, 0.9273, 0.6981], ["Si", 0.8395, 0.7711, 0.6457], ["O", 0.1392, 0.4549, 0.8221], ["N", 0.5813, 0.7734, 0.8854], ["O", 0.4697, 0.0142, 0.7981], ["O", 0.6299, 0.1582, 0.7549], ["Al", 0.2875, 0.1635, 0.7541], ["Si", 0.6436, 0.521, 0.9473], ["O", 0.8795, 0.8245, 0.7625], ["Si", 0.6693, 0.8794, 0.8572], ["N", 0.285, 0.3543, 0.6778], ["Al", 0.6946, 0.318, 0.6955], ["O", 0.4376, 0.432, 0.6285], ["O", 0.017, 0.1852, 0.8145], ["Si", 0.9702, 0.9881, 0.9294], ["O", 0.8376, 0.3272, 0.7195], ["N", 0.4635, 0.2552, 0.7733], ["O", 0.6512, 0.8713, 0.9387], ["O", 0.1127, 0.6858, 0.9183], ["Si", 0.0288, 0.8977, 0.779], ["O", 0.1055, 0.5234, 0.7154], ["Si", 0.3318, 0.3182, 0.9492], ["Si", 0.4866, 0.1071, 0.7712], ["O", 0.3174, 0.5431, 0.8767]]}, "definitions": "The barrier for holes is the channel's valence edge less the insulator's, and that for electrons is the insulator's conduction edge less the channel's. By our own rule, the glass's valence edge passes over one filled level for every 20 anions, which in oxides usually puts it 0.2 to 0.7 eV under the highest, and with nitrogen can put it further. Its conduction edge passes over up to as many empty levels that are spread over fewer than ten atoms.", "run_times": ["r²SCAN and HSE06 on the channel's crystal (4 atoms): 11 s on 16 vCPUs (Intel Xeon).", "melt, quench and vibrations of the glass with PET-MAD, 6 runs (118 atoms): 1,729 to 2,228 s each on 4 vCPUs (AMD EPYC).", "r²SCAN relaxation of the glass in the DFT code, 6 runs (118 atoms): 76 to 259 s each on 16 vCPUs (AMD EPYC, Intel Xeon).", "levels of the glass in the DFT code, once with HSE06 and twice with dielectric-dependent PBE0, 6 runs (118 atoms): 146 to 494 s each on 16 vCPUs (AMD EPYC, Intel Xeon).", "melt and quench of the insulator on the channel with PET-MAD, 10 runs (302 atoms): 1,035 to 1,381 s each on 16 vCPUs (AMD EPYC, Intel Xeon).", "r²SCAN relaxation of the stack in the DFT code, 10 runs (392 atoms): 375 to 962 s each on 16 vCPUs (AMD EPYC, Intel Xeon)."]}